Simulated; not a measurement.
{"formula": "TaRuPt2", "space_group": "P4/mmm", "property": "electric field gradients and quadrupole couplings", "method": {"name": "r²SCAN", "program": "dft", "known_error": "These runs use's own PAW data, which differ from the ground state's."}, "notes": ["The gradients are for atoms at rest. Vzz is the tensor's principal value of largest size. A coupling is the size of eQVzz/h, for the isotope's tabulated quadrupole moment Q (Stone, IAEA, INDC(NDS)-0833, 2021).", "Spin–orbit coupling is left out, which can move the gradients at and beside Ta and Pt. In our tests it moved some heavy elements' by next to nothing, and Bi's in Bi₂Se₃ by over half.", "We haven't compared a gradient at Pt with measurement, so the known error doesn't cover it."], "caution": "Some of these results are doubtful; see the notes after them.", "values": {"sites": {"Ta": {"Vzz_1e21_V_per_m2": 1.69, "asymmetry": 0.0, "isotope": "181Ta", "quadrupole_coupling_size_MHz": 130, "highest_NQR_line_MHz": 27.8}, "Ru": {"Vzz_1e21_V_per_m2": -2.9, "asymmetry": 0.0, "isotope": "101Ru", "quadrupole_coupling_size_MHz": 32.3, "highest_NQR_line_MHz": 9.68}, "Pt": {"Vzz_1e21_V_per_m2": 6.53, "asymmetry": 0.35, "Vzz_axis": "at right angles to c"}}}, "structure": {"cell": {"a": 3.863, "c": 4.049}, "sites": [["Ta", "1a", 0, 0, 0], ["Ru", "1c", 0.5, 0.5, 0], ["Pt", "2e", 0, 0.5, 0.5]], "relaxed_in": "r²SCAN", "starting_structure": "a calculated one from the Alexandria database"}, "ground_state": {"method": "r²SCAN", "program": "dft", "energy_above_hull_meV_per_atom": 14, "magnetic_order": "none"}, "notes_on_the_results": {"notes": ["By Löwdin's projections in the DFT code, Pt's d orbitals hold 8.84 electrons, and dxy + dx²−y² − (dxz + dyz)/2 − dz² is 0.00, with z along the axis of Vzz. These counts move charge from anions to cations, so they compare only between sites with like neighbours, and to about 0.03 electron. A positive imbalance makes Vzz more positive, but uneven p orbitals, which aren't counted, often outweigh it.", "The gradient at Pt is what is left of large parts that cancel.", "At Ta and Ru, a coarser mesh of k-points may change the gradient by up to a quarter, or by 0.04 × 10²¹ V/m² where it is small."]}, "run_times": {"this_property": ["r²SCAN single point with electric field gradients (4 atoms, 16,758 k-points): 92 s on 4 vCPUs (Intel Xeon).", "r²SCAN single point with electric field gradients on a coarser k-mesh as a check (4 atoms, 6,300 k-points): 73 s on 4 vCPUs (Intel Xeon).", "r²SCAN single point (4 atoms, 3,528 k-points): 23 s on 4 vCPUs (AMD EPYC).", "Together these used 13 vCPU-minutes."]}}